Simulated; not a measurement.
{"formula": "Sr3Sn2Bi4", "space_group": "C2/c", "property": "orbital make-up of the electronic states", "method": {"name": "r²SCAN+rVV10, with Löwdin's projections of the states", "program": "our DFT code", "known_error": "In our tests on 61 crystals, our DFT code and VASP agreed within 0.05 eV on a centre and 1 point on a share nine times in ten, but another choice of orbitals often changes a share by 10 to 60% of itself, and typically moves a centre by 0.1 eV, or by 0.3 for an early metal's d and 0.7 for a metal's p."}, "notes": ["Our DFT code projects the states on free atoms' orbitals, made orthogonal by Löwdin's method, and our own script averages over energy, so counts and shares are approximate.", "A shell's centre is the mean energy of the middle 80% of its filled states, over all its element's atoms, and its marks are the means around their 10% and 90% points. Its count includes its share of the bonds, so a formally empty shell has one too.", "Energies are from the Fermi level, and states are counted down to −17 eV. A shell may have gaps between its marks, so its centre is a mean and needn't be a level. Weight in a distant band can pull a mark far out, and the centre too.", "Densities of states are of both spins, and are converged to about 5%, except beside narrow peaks and in dips. Those at the Fermi level are averaged over about 0.1 eV, so beside a steep edge they take in its tail.", "The rest of the states lies in shells that aren't named, such as most elements' outer s, or in no orbital, as between the atoms. Most metals' empty p shells aren't projected on, so their neighbours' counts and shares take in part of that weight.", "The empty d shell of Sr is projected on for the shares, and not for the counts.", "The d shell of Sr is wide enough to take in part of the neighbours' states, so its weight at the Fermi level can be too high.", "These states are calculated without spin–orbit coupling, which would split Bi 6p and Sn 5p."], "structure": {"cell": {"a": 13.565, "b": 10.824, "c": 9.29, "beta": 108.29}, "sites": [["Sr", "4e", 0, 0.0676, 0.25], ["Sr", "8f", 0.1638, 0.3488, 0.6224], ["Sn", "8f", 0.1405, 0.2125, 0.9639], ["Bi", "8f", 0.107, 0.3645, 0.2174], ["Bi", "8f", 0.1725, 0.0409, 0.5902]], "relaxed_in": "r²SCAN+rVV10", "starting_structure": "a calculated one from the Alexandria database"}, "values": {"filled_shells": {"Sn 5s": {"electrons_per_atom": 1.7, "centre_eV": -6.75, "lower_mark_eV": -9.4, "upper_mark_eV": -2.7}, "Sn 5p": {"electrons_per_atom": 2.7, "centre_eV": -2.33, "lower_mark_eV": null, "upper_mark_eV": -0.6}, "Bi 6s": {"electrons_per_atom": 1.8, "centre_eV": -10.76, "lower_mark_eV": -11.9, "upper_mark_eV": -7.2}, "Bi 6p": {"electrons_per_atom": 3.9, "centre_eV": -2.11, "lower_mark_eV": -4.6, "upper_mark_eV": -0.6}}, "states_at_the_fermi_level_per_eV_per_atom": 0.11, "mean_states_per_eV_per_atom_in_ranges_from_the_fermi_level": {"−1.5 to 0 eV": 0.6, "−0.3 to 0 eV": 0.3, "0 to 0.3 eV": 0.085, "0 to 1.5 eV": 0.31}, "shares_at_the_fermi_level_percent": {"Bi 6p": 47, "Sn 5p": 26, "Sr 4d": 15, "Bi 6s": 5, "Sn 5s": 3, "the rest": 3}, "states_at_the_fermi_level_per_eV_per_atom_of_its_element": {"Sr 4d": 0.047, "Sn 5s": 0.015, "Sn 5p": 0.13, "Bi 6s": 0.013, "Bi 6p": 0.11}}, "ground_state": {"method": "r²SCAN+rVV10", "program": "our DFT code", "energy_above_hull_meV_per_atom": 82, "magnetic_order": "none"}, "notes_on_the_results": {"notes": ["Part of Sn 5p lies far down, among the s bands, which pull its lower mark down to −6.8 eV, so that isn't given as a value.", "Within 1.5 eV of the Fermi level the density of states, per eV and atom and averaged over about 0.1 eV, is highest (0.82) at −1.40 eV. Within 1.5 eV of the Fermi level it is lowest (0.071) at +0.10 eV.", "The remaining notes are on the crystal's structure and ground state.", "Spin–orbit coupling takes the ground state's density of states at the Fermi level from 0.11 to 0.09 per eV per atom."]}, "run_times": {"this_property": ["Our DFT code, r²SCAN+rVV10 single point with density of states, 2 runs (18 atoms, 100 k-points, 8×8×8 k-mesh for the density of states): 91 s to 2.4 min each on 16 vCPUs.", "Of these, the runs added for the analysis of the shells (methods run: r²SCAN+rVV10) used 24 vCPU-minutes.", "Of these, the runs added for the analysis of the Fermi level (methods run: r²SCAN+rVV10) used 38 vCPU-minutes.", "A calculation may also rest on runs that weren't added for it."]}}